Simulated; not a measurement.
{"formula": "SrPbGeO5", "space_group": "C2/c", "property": "effective masses", "method": {"name": "r²SCAN without spin–orbit coupling or phonons, as the bare bands' conductivity masses, averaged over each edge's carriers at 300 K", "program": "The DFT code and BoltzTraP2 26.3.1", "known_error": "In our tests against HSE06 with spin–orbit coupling, r²SCAN's mean masses were 8% off for the electrons of 12 semiconductors and 13% off for the holes of nine, which were mostly too light."}, "notes": ["A carrier's mass is the harmonic mean over directions.", "The distance to the next band is the least at one k-point, among the states within 0.1 eV of the edge.", "Coordinates of k are in the reciprocal axes of the conventional cell.", "The remaining notes are on the crystal's structure and ground state.", "The gap in r²SCAN is typically 20 to 30% too narrow, by our tests."], "values": {"electron_mass_mₑ": 0.41, "electron_masses_by_direction_mₑ": {"at 18° from the normal to the bc plane": 0.45, "across that direction": 0.4}, "electron_density_of_states_mass_mₑ": 0.4, "effective_density_of_conduction_states_at_300_K_per_cm3": 6.3e+18, "conduction_bottom_at": "Γ", "distance_to_the_next_conduction_band_eV": 2.49, "hole_mass_mₑ": 2.2, "hole_masses_by_direction_mₑ": {"at 14° from [10−1]": 1.0, "at 11° from [101]": 2.8, "along b": 23}, "hole_density_of_states_mass_mₑ": 5.4, "effective_density_of_valence_states_at_300_K_per_cm3": 3.2e+20, "valence_top_at": "zone-boundary point k = (0.5, 0.5, 0)", "distance_to_the_next_valence_band_eV": 0.16}, "structure": {"cell": {"a": 7.026, "b": 9.586, "c": 7.42, "beta": 113}, "sites": [["Sr", "4e", 0, 0.3414, 0.25], ["Pb", "4a", 0, 0, 0], ["Ge", "4e", 0, 0.6846, 0.25], ["O", "4e", 0, 0.0895, 0.25], ["O", "8f", 0.1128, 0.2119, 0.6214], ["O", "8f", 0.1734, 0.4305, 0.9237]], "relaxed_in": "r²SCAN", "starting_structure": "a calculated one from the Alexandria database"}, "ground_state": {"method": "r²SCAN", "program": "dft", "energy_above_hull_meV_per_atom": 0, "magnetic_order": "none"}, "run_times": {"this_property": ["r²SCAN single point with band energies, 5 runs (16 atoms, 45 k-points): from 7 s to 26 s (both of those: bands at 320 k-points) on 16 vCPUs, summing to 61 s.", "BoltzTraP2, band interpolation and Boltzmann transport (16 atoms, 6 bands, 590 irreducible k-points): 9 s on 4 vCPUs (Intel Xeon).", "Together these used 17 vCPU-minutes."]}}